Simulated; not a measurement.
{"film": "amorphous InGaZnO₄ of low density (5.53 g/cm³)", "defect": "an oxygen vacancy", "series": "Oxygen vacancies in amorphous InGaZnO₄ of low density (5.53 g/cm³), from site to site", "method": "Plane-wave PAW DFT in our DFT code, at the one k-point (¼, ¼, ¼) and at the film's own fixed lattice. r²SCAN found the structures, with the middle of a smooth cutoff at 330 eV in the searches and then at 540 eV. HSE06, DD-PBE0 and HISS are single points at those structures, at 510 eV. DD-PBE0 has 1/ε∞ = 0.292 of exact exchange, by the film's calculated ε∞, and HISS is a double range-separated hybrid. An even number of electrons was relaxed without spin, and then tested for a lower magnetic state in r²SCAN, but in the hybrids only at saddles with a narrow gap. \"HSE06, relaxed\" is no single point, but has each structure converged again in HSE06. At each charge DFT relaxed starting structures about the site, and for a full shell that stayed there a learned potential proposed more. The lowest form at the site was taken, which needn't be the lowest in the cell. Where hops were searched, it then settled, step by step, into any lower minimum that it reaches with its electrons kept, either over less than 0.2 eV or, if that minimum is no hop away, by a way no higher than its lowest hop. Values are for the settled form unless they say otherwise. A vacancy lies at that O site of the perfect film which is left over when all O are matched to those by the least movement, so it can move while trapped electrons stay on some of the same metals. An ionised one often settles at another site, and its main level then includes that move. Annealing, which wasn't done, would let an ionised one find lower sites and the glass close up further about it, and so raise its levels. A formation energy has the Fermi level at the conduction edge, counts O from ½O₂ and H from ½H₂ at rest, and has Kumagai and Oba's correction for a charge's images. A level (q/q′) is the Fermi level at which those charges tie. Levels are counted from the same method's conduction edge in the perfect cell, with its atoms at rest, so a negative one is in the gap and a positive one in the band. That edge is at Γ, from a 2×2×2 mesh. Electrons that spread over more than a quarter of the atoms are the band's, and give no value. Atoms' shares and charges, lengths and harmonic wavenumbers are r²SCAN's. A free energy adds the ideal gas and three modes for each atom that comes or goes, and no other change in the film's vibrations or edges. To see whether the glass itself had relaxed, each full shell's form was undone, with any missing O put back in the best of up to 25 holes. A form one hop away wasn't, and may include such a gain. It's the end of one of the lowest few hops, and others may end lower. In, Ga and Zn count as bonded to O within 2.65, 2.35 and 2.5 Å, and to H within 2.45, 2.2 and 2.25. A bond to O is broken or made if it passes that by 0.15 Å on both sides. Coordinates are in Å from the O, the vacant site, the H or the middle of two H.", "film's_making": "The film is modelled by 8 cubic, periodic and stoichiometric cells of 168 atoms, with no surface and no hydrogen of their own. A learned potential cooled each from a melt, at 10 K/ps from 1,900 to 700 K, in a swollen box that it then released, which left it less dense, with wider voids. r²SCAN relaxed the cells to zero pressure, though a cube keeps a shear stress of about 1 GPa, and aged them: it put a vacancy (neutral, and +2) or a proton at each O, or a hydride beside each metal atom, relaxed, undid that and relaxed again, and kept any form that was over 0.04 eV lower with no O–O or metal–metal bond. A wider search can still find lower ones. A sputtered or ALD film isn't made so, and its structure may differ.", "known_errors": "At 34 sites r²SCAN's search was repeated with twice the effort and another seed. Of their 60 forms, 49 kept their energy within 0.05 eV. Seven came out lower, by up to 0.4 eV (about 30% of r²SCAN's gap), and four higher, by up to 0.75. Forms in five compositions were relaxed again in cells eight times as large, in r²SCAN at the lower cutoff and with no new search. Some bare vacancies then gave their electrons to the band, and fell by 0.4 to 1.5 eV (30% of r²SCAN's gap or more), so the small cell can hold forms that a film wouldn't. They were all three neutral ones whose filled level lay within 0.3 eV of the conduction edge, three of 13 from there to 0.7, and seven of nine at +1 within 0.6, but none of 13 deeper forms. With electrons kept at the defect, 39 levels moved by 0.05 eV (root mean square; 4% of that gap), and 81 formation energies by 0.06, but 20 others, in which more than five atoms move over 0.5 Å, by 0.18 (15%). At the same structures, 16 r²SCAN levels differed in VASP by 0.04 eV, and 40 formation energies by 0.07 (root mean squares; 3 and 5% of the gap). From each method's conduction edge, 29 levels lay on average 0.57 eV higher in r²SCAN than in the RPA with G₀W₀'s edge, and 0.40 higher in HSE06 (19 and 14% of G₀W₀'s gap). DD-PBE0's and HISS's differed from the RPA's by 2 and 5% of it (root mean squares), though their gaps are 17% wider. Where the ionised vacancy barely stays at its site, how far it settles depends on the search. ", "lab_check": "We found no measured thermodynamic level or formation energy of this defect in an amorphous film, so those and their trends with composition are unchecked. In crystalline ZnO, each method makes the vacancy deep, with no stable +1 charge, as is observed. Its filled level's depth there was 32% (1.0 eV) less than its absorption peak's energy in HSE06, which misses our bar of 0.8 eV, and 9 to 11% less in DD-PBE0 and HISS. With no bar set, 53 neutral vacancies' filled levels in amorphous InGaZnO₄ were compared with the mean optical depths of states in two sorts of transistor, which were put down to vacancies only by comparison with DFT. On average HSE06's were 17 and 31% too shallow, DD-PBE0's 36 and 13% too deep, and HISS's within 15%. HSE06's gap of amorphous InGaZnO₄ is 21% under measured ones, and DD-PBE0's and HISS's are 8 to 9% over.", "cell": {"atoms": "In24 Ga24 Zn24 O96", "side_Å": 13.11, "film's_density_g/cm³": 5.53}, "site": "cell 1, site 110 (GaZn2), an O that was chosen at random, apart from its cell's others", "that_O_in_the_perfect_film": {"its_metals_(and_how_many_O_each_has)": "Ga at 1.80 Å (4 O), Zn at 1.87 Å (4 O), Zn at 1.97 Å (4 O)", "Bader_charge_e": -1.31, "electron's_potential_energy_over_the_mean_at_O_eV": 0.25, "atoms_within_3.5_Å_xyz": "O 0.00 0.00 0.00; Ga 0.19 0.14 -1.78; Zn 1.18 0.36 1.41; Zn -1.26 -1.48 0.33; O -2.79 -0.40 -0.10; O -0.06 -2.47 1.43; O 1.83 0.95 -2.00; O 0.05 -1.58 -2.52; O -1.11 1.17 -2.55; O 3.09 0.27 0.76; O 0.85 2.15 2.28; Zn -2.75 1.11 -1.47; Zn 2.75 1.78 -0.50; O 1.00 -0.51 3.19; Zn -2.99 0.48 1.60"}, "cell's_gap_eV": {"r²SCAN": 1.36, "HSE06": 2.53, "DD-PBE0": 3.64, "HISS": 3.42, "HSE06, relaxed": 2.61}, "calculated_static_permittivity_in_the_correction": 11.0, "charges": [{"charge": "+2", "starting_structures": "26", "has_settled_at_another_O_site": {"its_metals_(and_how_many_O_each_has)": "Zn at 1.92 Å (4 O), Zn at 1.93 Å (4 O), Zn at 2.03 Å (4 O), In at 2.13 Å (6 O)", "Bader_charge_e": -1.28, "electron's_potential_energy_over_the_mean_at_O_eV": 0.35}, "from_the_chosen_site_Å": 2.83, "film's_change": {"furthest_move": "O by 2.33 Å", "move_over_0.5_Å": "7 O, 4 Zn, 2 Ga and 1 In", "bonds_broken": "6 In–O, 1 Ga–O and 5 Zn–O", "bonds_made": "1 In–O, 2 Ga–O and 7 Zn–O"}, "atoms_within_3.5_Å_xyz": "Zn 1.40 -1.21 0.94; In -0.86 -1.39 -1.52; O 2.26 0.48 0.14; O 0.72 -2.32 -0.45; O -1.45 0.57 -2.01; Zn 1.44 1.92 1.17; Zn -0.13 2.02 -1.91; O 0.22 2.77 -0.18; O -2.35 -1.75 -0.02; O -2.15 0.68 1.94; O 1.18 -0.65 2.83; Ga 2.76 0.52 -1.65; Ga -3.19 -0.42 0.96; Zn -1.47 2.85 1.23; O 1.65 1.52 -2.65", "formation_energy_eV": {"r²SCAN": 2.8, "HSE06": 2.95, "DD-PBE0": 3.95, "HISS": 4.04, "HSE06, relaxed": 3.02}, "of_which_the_images'_correction_in_r²SCAN_eV": 0.42, "formation_energy_at_the_chosen_site,_before_it_settles_eV": {"r²SCAN": 2.76, "HSE06": 2.91, "DD-PBE0": 3.91, "HISS": 3.95, "HSE06, relaxed": 2.97}}, {"charge": "+1", "starting_structures": "3, of which 2 gave electrons to the conduction band", "trapped_electrons": {"of_the_highest_filled_level": "Ga with 3 O has 26% (and gains 0.44 e), In with 5 O has 10% (and gains 0.23 e)", "closest_of_those_metals": "Ga–In at 2.97 Å, against 3.42 in the perfect film"}, "film's_change": {"furthest_move": "O by 1.47 Å", "move_over_0.5_Å": "5 O, 1 Zn, 1 In and 1 Ga", "bonds_broken": "2 In–O, 1 Ga–O and 2 Zn–O", "bonds_made": "1 In–O, 1 Ga–O and 3 Zn–O"}, "trapped_electrons'_Kohn–Sham_level_eV": {"r²SCAN": -0.78, "HSE06": -1.36, "DD-PBE0": -2.34, "HISS": -1.93, "HSE06, relaxed": -1.35}, "formation_energy_eV": {"r²SCAN": 3.83, "HSE06": 3.91, "DD-PBE0": 4.49, "HISS": 4.78, "HSE06, relaxed": 3.94}, "of_which_the_images'_correction_in_r²SCAN_eV": 0.1}, {"charge": "0", "starting_structures": "31, of which 9 gave electrons to the conduction band", "trapped_electrons": {"of_the_highest_filled_level": "In with 4 O has 19% (and gains 0.61 e), Ga with 3 O has 14% (and gains 0.50 e), Zn with 4 O has 5% (and gains 0.07 e)", "closest_of_those_metals": "Ga–Zn at 2.59 Å, against 2.83 in the perfect film"}, "has_settled_at_another_O_site": {"its_metals_(and_how_many_O_each_has)": "Ga at 1.84 Å (4 O), Zn at 1.91 Å (4 O), In at 2.06 Å (5 O)", "Bader_charge_e": -1.3, "electron's_potential_energy_over_the_mean_at_O_eV": 0.0}, "from_the_chosen_site_Å": 2.86, "film's_change": {"furthest_move": "O by 2.59 Å", "move_over_0.5_Å": "3 O and 1 Ga", "bonds_broken": "3 In–O and 2 Ga–O", "bonds_made": "2 Ga–O and 2 Zn–O"}, "atoms_within_3.5_Å_xyz": "Ga -0.06 0.68 1.41; In 1.66 -0.67 -0.34; Zn -1.33 1.00 -0.83; O -1.70 1.57 1.13; O 0.14 2.17 -1.40; O -0.05 -0.57 2.71; O -1.92 -0.46 -1.99; O 1.21 1.99 1.71; O 1.32 -2.63 0.42; Zn 1.28 2.83 -0.04; Zn -0.23 -0.85 -3.02; O 1.55 -1.30 -2.49; O 3.13 -0.35 1.47", "trapped_electrons'_Kohn–Sham_level_eV": {"r²SCAN": -0.79, "HSE06": -1.41, "DD-PBE0": -2.37, "HISS": -1.92, "HSE06, relaxed": -1.47}, "formation_energy_eV": {"r²SCAN": 3.5, "HSE06": 3.33, "DD-PBE0": 3.45, "HISS": 3.84, "HSE06, relaxed": 3.34}, "formation_energy_at_the_chosen_site,_before_it_settles_eV": {"r²SCAN": 3.53, "HSE06": 3.28, "DD-PBE0": 3.39, "HISS": 3.73, "HSE06, relaxed": 3.27}}], "level_(+2/0)_from_the_conduction_edge_eV": {"r²SCAN": 0.35, "HSE06": 0.19, "DD-PBE0": -0.25, "HISS": -0.1, "HSE06, relaxed": 0.16}, "stable_charge_at_the_conduction_edge,_before_any_hop": {"r²SCAN": "+2", "HSE06": "+2", "DD-PBE0": "0", "HISS": "0", "HSE06, relaxed": "+2"}, "those_methods_agree_on_it": false, "levels_with_every_charge_at_the_chosen_site_eV": {"(+2/0)": {"r²SCAN": 0.38, "HSE06": 0.19, "DD-PBE0": -0.26, "HISS": -0.11, "HSE06, relaxed": 0.15}, "(+2/+1)": {"r²SCAN": 1.07, "HSE06": 1.0, "DD-PBE0": 0.58, "HISS": 0.83, "HSE06, relaxed": 0.98}, "(+1/0)": {"r²SCAN": -0.3, "HSE06": -0.63, "DD-PBE0": -1.1, "HISS": -1.05, "HSE06, relaxed": -0.67}}, "correlation_energy_U_there,_the_second_electron's_level_less_the_first's_eV": {"r²SCAN": -1.37, "HSE06": -1.63, "DD-PBE0": -1.68, "HISS": -1.88, "HSE06, relaxed": -1.64}, "notes": ["At charge 0, the film doesn't go back once the defect is undone, but in r²SCAN stays 0.09 eV over where it began."], "note_on_the_runs": "A run of rough relaxations has up to four, with the time of all and the steps of the longest.", "run_times": ["rough r²SCAN relaxations of a search, in our DFT code, 54 runs (167 to 168 atoms): 42 to 827 s each on 8 vCPUs (AMD EPYC).", "relaxations with a learned potential, and not DFT, 2 runs (167 atoms): 5 s each on one shared H100.", "r²SCAN relaxation and single point, in our DFT code, 7 runs (167 to 168 atoms): 219 to 830 s each on 8 vCPUs (AMD EPYC).", "single points in HSE06, DD-PBE0, HISS, with the search for lower states, in our DFT code, 6 runs (167 to 168 atoms): 38 to 172 s each on one H200.", "HSE06 relaxation and single point, in our DFT code, 6 runs (167 to 168 atoms): 20 to 57 s each on one H200.", "rough r²SCAN relaxations of a search, in our DFT code (167 atoms): 432 s on 4 vCPUs (AMD EPYC).", "the molecule O₂ in each method, in our DFT code (2 atoms): 229 s on 8 vCPUs (AMD EPYC).", "r²SCAN force constants by finite differences, in our DFT code (168 atoms): 275 s on 8 vCPUs (AMD EPYC).", "r²SCAN relaxation and single point, in our DFT code (168 atoms): 12 s on one H200.", "single points in r²SCAN, HSE06, DD-PBE0, HISS, with the search for lower states, in our DFT code (168 atoms): 120 s on one H200.", "single points in HSE06, with the search for lower states, in our DFT code (168 atoms): 39 s on one H200."]}